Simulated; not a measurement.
{"formula": "FrMnCl3", "space_group": "P6_3/mmc", "property": "orbital make-up of the electronic states", "method": {"name": "r²SCAN+U+rVV10 (U = 1.7 eV on Mn), with Löwdin's projections of the states", "program": "our DFT code", "known_error": "In our tests on eleven compounds of Cr to Ni, VASP's U, which acts on other orbitals than our DFT code's, gave the d states 1 to 9 points more of the valence edge, in one made the lowest empty state another band's, and moved the d states' centre up by up to 0.4 eV and the anion's p down by up to 0.6 in the five where those were compared, while another choice of orbitals often changes a share by 10 to 60% of itself."}, "notes": ["Our DFT code projects the states on free atoms' orbitals, made orthogonal by Löwdin's method, and our own script averages over energy, so counts and shares are approximate.", "A shell's centre is the mean energy of the middle 80% of its filled states, over all its element's atoms, and its marks are the means around their 10% and 90% points. Its count includes its share of the bonds, so a formally empty shell has one too.", "Energies are from the valence-band top, and states are counted down to −12 eV, or −17 for Cl 3p. A shell may have gaps between its marks, so its centre is a mean and needn't be a level. Weight in a distant band can pull a mark far out, and the centre too.", "The U lowers the filled states of the shell that it acts on and raises the empty ones, so these figures depend on its size.", "The shares of the highest filled and the lowest empty state are means over any states that are degenerate with them. Those within 0.3 eV can differ, since a flatter band nearby can outweigh that state.", "The rest of the states lies in shells that aren't named, such as most elements' outer s, or in no orbital, as between the atoms. Most metals' empty p shells aren't projected on, so their neighbours' counts and shares take in part of that weight.", "The values leave out spin–orbit coupling.", "The remaining notes are on the crystal's structure and ground state.", "Nearly all the compounds of Fr from which the hull is built are copies of like elements' compounds, so a missing competing phase is likelier than usual.", "In our tests on five chlorides and bromides, the gap in r²SCAN with a U was up to 1.5 eV too narrow.", "r²SCAN+U+rVV10 can choose the wrong magnetic order, or give one to a crystal that really has none."], "values": {"filled_shells": {"Mn 3d": {"electrons_per_atom": 5.2, "centre_eV": -2.66, "lower_mark_eV": -3.8, "upper_mark_eV": -0.4}, "Cl 3p": {"electrons_per_atom": 5.7, "centre_eV": -2.11, "lower_mark_eV": -3.8, "upper_mark_eV": -0.8}}, "shares_within_0.3_eV_of_the_valence_band_top_percent": {"Cl 3p": 63, "Mn 3d": 35, "the rest": 2}, "shares_within_0.3_eV_of_the_conduction_band_bottom_percent": {"Mn 3d": 89, "Cl 3p": 3, "the rest": 7}, "shares_of_the_highest_filled_state_percent": {"Cl 3p": 65, "Mn 3d": 34, "the rest": 1}, "shares_of_the_lowest_empty_state_percent": {"Mn 3d": 85, "Cl 3p": 4, "the rest": 11}}, "structure": {"cell": {"a": 7.313, "c": 6.182}, "sites": [["Fr", "2c", "1/3", "2/3", 0.25], ["Mn", "2a", 0, 0, 0], ["Cl", "6h", 0.8412, 0.6824, 0.25]], "relaxed_in": "r²SCAN+U+rVV10 (U = 1.7 eV on Mn)", "starting_structure": "a guess, made by putting other elements into another crystal's structure, with its cell estimated from like compounds, by learned potentials and a fit to DFT's volumes"}, "ground_state": {"method": "r²SCAN+U+rVV10", "program": "our DFT code", "energy_above_hull_meV_per_atom": 0, "magnetic_order": "antiferromagnetic"}, "run_times": {"this_property": ["Our DFT code, r²SCAN+U+rVV10 single point with density of states (10 atoms, 4×4×4 k-mesh, 9×9×9 k-mesh for the density of states, spin-polarised): 35 s on 16 vCPUs (Intel Xeon)."]}}